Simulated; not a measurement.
{"formula": "HfMo2", "space_group": "Fd-3m", "property": "relaxed structure and ground state", "method": {"name": "r²SCAN+D4", "program": "dft", "in_general": "The crystal is relaxed with density functional theory in a plane-wave PAW code, using r²SCAN+D4, with spin. That is r²SCAN, a meta-GGA functional, with the D4 correction for dispersion forces. DFT starts from a learned potential's guess (PET-MAD or PET-OMat) where that lies near the starting structure, and from the starting structure too where the guess goes far. A few collinear magnetic orders are tried wherever a moment survives, and the relaxation keeps the starting symmetry unless such an order lowers it. All this is at 0 K, for perfectly ordered crystals, without zero-point energy, spin–orbit coupling or a Hubbard U. D4 adds an attraction between pairs of atoms, whose strength goes by their elements, their numbers of neighbours and their estimated charges, and a term for triples. For many elements the pairs' strength can change abruptly with the number of neighbours, which put steps of up to 40 meV per atom in the energies of their measured crystals as we scaled the cells. Such steps turned up with Be, Na, Mg, K, Ca, Cr, Mn, Fe, Co, Ni, Rb, Sr, Tc, Ru, Pd, In, Sn, Cs, Ba, Eu, Re, Os, Tl and Pb, though seldom with some of them. Smaller ones, of up to about 7 meV per atom, also turned up with some of the other elements, most often Mo and W."}, "values": {"volume_Å3_per_atom": 17.84, "density_g_per_cm3": 11.49, "formation_energy_eV_per_atom": -0.154, "band_gap_eV": 0.0, "magnetic_order": "none"}, "structure": {"origin_choice": 2, "cell": {"a": 7.537}, "sites": [["Hf", "8a", 0.125, 0.125, 0.125], ["Mo", "16d", 0.5, 0.5, 0.5]], "relaxed_in": "r²SCAN+D4", "starting_structure": "a measured one from the Crystallography Open Database", "before_relaxation": {"space_group": "Fd-3m", "origin_choice": 2, "cell": {"a": 7.545}, "sites": [["Hf", "8a", 0.125, 0.125, 0.125], ["Mo", "16d", 0.5, 0.5, 0.5]]}}, "measured": ["Measured at an unlisted temperature: a = 7.545 Å (Rapp, Journal of the Less-Common Metals 21, 27, 1970; COD 1522747). The relaxed volume is 0.3% smaller."], "notes_on_the_results": {"notes": ["Relaxed HfMo₂: space group Fd-3m, 6 atoms in the primitive cell, 17.84 Å³ per atom, 11.49 g/cm³", "Neighbours: Hf has 12 Mo at 3.12 Å and 4 Hf at 3.26 Å. Mo has 6 Mo at 2.66 Å and 6 Hf at 3.12 Å [icosahedron].", "Formation energy: −0.154 eV per atom, from hcp Hf (space group P6_3/mmc) and bcc Mo (space group Im-3m).", "Magnetism: no moments. No lower state came from starting with parallel spins.", "Band gap (r²SCAN+D4): none, so it is a metal. The density of states at the Fermi level, averaged over about 0.1 eV, is 0.47 per eV per atom."]}, "run_times": {"this_calculation": ["r²SCAN+D4 single point, 5 runs (6 atoms): from 6 s (7×7×7 k-mesh, light settings) to 11 s (5×5×5 k-mesh, spin-polarised) on 4 vCPUs, summing to 43 s.", "r²SCAN+D4 relaxation (6 atoms, 7×7×7 k-mesh, 4 steps): 14 s on 4 vCPUs (AMD EPYC).", "r²SCAN+D4 single point with band energies (6 atoms, 432 k-points, bands at 83 k-points): 10 s on 4 vCPUs (AMD EPYC).", "Together these used 4.5 vCPU-minutes."]}}